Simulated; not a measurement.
{"material": "amorphous SiO₂/largely crystalline HfO₂ with an oxide layer of 75% C and 25% La", "family": "dipole layers between amorphous silica and largely crystalline hafnia", "design": {"dopant": "La", "codopant": "C", "share": 75}, "added_cations_1e14_per_cm2": {"C": 5.44, "La": 1.81}, "method": "Learned potentials made this structure. NEP89 quenched the two films, and PET-MAD relaxed them, and then, with every mass set to 25 u, melted the middle of the stack at 5000 K, held it at 3200 K for 4.5 ps, cooled it to 1400 K in 9 ps and then to 100 K, and relaxed it. r²SCAN at 500 eV (PAW, Γ point, dipole correction) then relaxed it for up to 12 steps, towards 0.12 eV/Å. Atoms tagged 0 stayed where the potentials put them, and those tagged 2 moved as one body. The undoped stacks' and crystalline oxides' values were calculated beforehand in the DFT code, with the same PAW files. A threshold shift is the vacuum step of a blank, which is the same stack with a layer of HfO₂, less this stack's. In trials with C alone, no chain of bonds joined the silica to the hafnia in 12 of 16 cells. The shift of such a cell is that of two separate faces with the oxide between them, and not of a bonded gate stack. About half of the carbon was free CO₂.", "check_against_measurements": "This method missed its check: for six elements, differences between mean shifts were 0.32 V off, where 0.25 was allowed and predicting no change gives 0.44. That supports a large change's direction, and not its size. The other quantities are unchecked.", "limits": "There is no silicon channel, gate metal or fixed charge, and the layer was put at the interface by hand. The potentials have no explicit long-range electrostatics. PET-MAD's energies favour large dipoles more than r²SCAN's do, so it probably exaggerates differences between layers. The slab's free faces can set its gap. The melt's height is fixed by an assumed volume for each oxide, which the added thickness mostly repeats.", "note": "This is one small glass. Its step scatters from glass to glass by 0.6 to 1.2 V, depending on the layer, so only the mean of many is a prediction. A state's shares are as the DFT code divides it among the atoms, and another division would give other shares.", "zero_of_the_shifts": "The blank only adds HfO₂ to HfO₂, which should shift nothing, yet its vacuum step lies 0.26 ± 0.05 V from that of the stack with no layer, for an unknown cause. So the zero of these shifts is unsure by about that much, and those from the blank were mostly more negative than the measured ones.", "r2SCAN": {"vacuum_step_hafnia_less_silica_eV": -1.149, "slab_gap_eV": 3.825, "highest_filled_state_shares": {"O": 0.95, "Si": 0.0, "Hf": 0.04, "C": 0.0, "La": 0.0}, "lowest_empty_state_shares": {"O": 0.47, "Si": 0.0, "Hf": 0.53, "C": 0.0, "La": 0.01}, "threshold_shift_V": -0.279, "largest_force_left_eV_per_angstrom": 3.484, "dopants": {"C": {"effective_coordination_number": 2.46, "oxygen_bond_angstrom": 1.229, "share_of_its_oxygens_on_Si": 0.07, "share_of_its_oxygens_on_Hf": 0.33}, "La": {"effective_coordination_number": 6.1, "oxygen_bond_angstrom": 2.447, "share_of_its_oxygens_on_Si": 0.0, "share_of_its_oxygens_on_Hf": 0.86}}, "Si_O_Si_bridges": 47, "oxygens_on_one_Si": 2, "O_O_bonds": 0}, "structure_from_the_learned_potentials": {"cell_angstrom": [10.5, 10.5, 30.0], "elements": "O Si Si Si O O O Si O O O Si Si O Si O Si Si Si O Si O O Si O O O Si Si O O O O O Si O O Si O O Si O O O O Si O O Si O O O O Si O Si O O O Si Si O O Si O O O O O O O O O O O O O O O Hf O O O Hf O O O Hf O O Hf O Hf O O O O Hf O O O Hf O O Hf O O Hf Hf Hf O O O Hf O Hf O O O O O Hf Hf Hf Hf O O O Hf Hf O O Hf O O O Hf Hf Hf O Hf O O O O C C C O La O C O O C O La C O O O O O O O O O", "tags": "00111100000110111001000110100110001110100111110011010100111110001101111012212111111212121221211121122221122121122121221212122111122212221121222111111111111111111111111", "positions_angstrom": [[3.377, 3.662, 5.809], [4.443, 4.417, 6.792], [7.169, 6.573, 8.968], [3.324, 1.509, 13.464], [7.678, 7.001, 12.11], [1.556, 6.814, 12.092], [4.053, 10.207, 8.257], [3.452, 9.07, 7.254], [10.32, 10.194, 5.622], [0.429, 7.787, 6.905], [9.6, 4.135, 7.12], [3.563, 9.399, 11.99], [4.813, 0.283, 9.54], [0.727, 4.237, 5.165], [4.659, 4.17, 12.472], [4.157, 1.728, 9.767], [0.93, 8.087, 11.267], [1.226, 7.245, 8.254], [0.24, 4.218, 8.239], [2.63, 6.965, 14.529], [5.361, 7.169, 6.737], [0.87, 9.965, 8.077], [9.397, 2.346, 5.131], [8.38, 8.164, 11.197], [0.769, 1.185, 9.982], [4.699, 8.564, 6.35], [8.218, 1.904, 10.746], [9.644, 3.925, 5.533], [10.428, 0.563, 8.752], [1.972, 9.311, 11.577], [9.046, 10.426, 9.271], [4.219, 6.012, 6.67], [7.773, 5.666, 7.764], [6.551, 6.678, 5.745], [1.31, 2.252, 11.095], [4.587, 4.009, 10.876], [9.911, 3.747, 9.541], [0.819, 9.331, 6.577], [0.3, 0.762, 15.986], [2.749, 7.837, 8.092], [1.814, 3.294, 6.011], [8.243, 7.597, 9.651], [2.171, 1.694, 12.328], [3.889, 0.007, 13.124], [6.105, 4.866, 12.715], [2.934, 6.713, 12.935], [6.019, 4.172, 6.4], [0.948, 5.666, 8.35], [7.823, 0.39, 10.22], [6.42, 0.468, 9.411], [9.992, 1.498, 7.499], [9.908, 8.355, 11.733], [1.41, 1.772, 5.601], [3.743, 3.28, 9.727], [2.364, 9.515, 6.126], [7.235, 5.285, 6.255], [3.951, 7.888, 12.486], [2.187, 3.342, 10.243], [0.778, 7.779, 9.705], [9.197, 3.218, 10.912], [7.202, 5.49, 11.697], [4.112, 3.984, 8.317], [5.928, 7.349, 8.265], [10.37, 1.303, 5.917], [6.644, 5.622, 10.169], [10.482, 2.838, 11.817], [1.483, 3.366, 7.609], [7.695, 9.647, 11.277], [4.498, 9.753, 10.736], [8.429, 4.424, 11.641], [3.523, 5.235, 12.922], [8.346, 4.826, 5.138], [9.466, 8.268, 19.178], [3.392, 5.339, 23.051], [10.391, 0.088, 23.048], [5.191, 6.432, 21.2], [6.891, 7.867, 22.861], [8.629, 5.504, 14.507], [1.666, 1.634, 21.204], [7.727, 7.439, 17.832], [0.695, 6.461, 18.819], [0.672, 3.868, 20.138], [9.402, 2.436, 18.289], [10.392, 3.865, 24.437], [1.345, 8.605, 15.401], [8.64, 2.572, 24.808], [7.566, 0.384, 13.764], [1.642, 1.202, 23.331], [1.538, 8.61, 20.615], [5.141, 7.824, 24.816], [3.392, 3.864, 24.434], [6.049, 7.354, 16.839], [5.143, 1.201, 23.331], [0.685, 3.323, 17.244], [1.805, 6.092, 21.246], [4.246, 5.016, 16.339], [3.39, 2.613, 22.848], [4.761, 2.305, 19.445], [5.092, 1.234, 21.107], [1.646, 5.012, 24.868], [3.392, 0.086, 23.045], [8.642, 6.457, 23.348], [1.641, 2.571, 24.802], [6.572, 1.679, 18.754], [1.92, 10.466, 19.845], [8.642, 10.268, 24.865], [10.392, 5.341, 23.055], [4.798, 8.355, 17.946], [10.391, 9.121, 24.443], [0.348, 8.013, 17.59], [8.628, 1.078, 21.27], [5.142, 2.57, 24.803], [10.384, 2.617, 22.85], [7.504, 3.508, 18.427], [5.142, 5.011, 24.866], [2.165, 3.835, 21.335], [10.383, 7.868, 22.862], [8.639, 7.825, 24.823], [0.139, 0.564, 19.482], [6.89, 2.615, 22.848], [3.625, 6.871, 18.732], [8.641, 1.204, 23.333], [7.027, 5.27, 20.742], [5.144, 6.453, 23.344], [6.893, 3.864, 24.436], [8.693, 6.42, 21.244], [4.038, 9.205, 19.867], [9.217, 7.794, 16.586], [10.471, 7.202, 20.557], [3.392, 9.12, 24.44], [6.894, 5.34, 23.053], [1.643, 10.267, 24.862], [10.03, 2.212, 20.41], [5.141, 10.266, 24.863], [1.639, 7.825, 24.815], [8.644, 5.013, 24.869], [2.714, 0.434, 16.739], [3.443, 7.485, 20.654], [6.892, 9.119, 24.442], [1.617, 9.614, 17.879], [1.642, 6.454, 23.345], [6.893, 0.086, 23.048], [3.39, 7.864, 22.86], [8.346, 3.697, 20.318], [3.396, 3.82, 19.939], [9.703, 0.504, 16.278], [9.969, 3.375, 17.518], [1.817, 7.452, 15.402], [6.593, 8.772, 18.854], [2.376, 4.88, 17.947], [4.16, 9.711, 16.658], [7.336, 1.398, 14.275], [1.53, 6.663, 16.389], [6.216, 4.078, 16.873], [9.566, 4.825, 14.517], [8.619, 0.245, 16.553], [6.891, 10.379, 20.467], [4.938, 4.102, 16.846], [9.133, 4.25, 17.128], [7.132, 2.412, 14.798], [2.87, 1.454, 15.01], [7.53, 5.757, 18.852], [0.015, 4.156, 14.514], [3.135, 1.156, 18.584], [4.401, 2.74, 13.22], [5.882, 3.982, 19.696], [4.277, 3.125, 17.454]]}, "structure_after_r2SCAN": {"cell_angstrom": [10.5, 10.5, 30.0], "elements": "O Si Si Si O O O Si O O O Si Si O Si O Si Si Si O Si O O Si O O O Si Si O O O O O Si O O Si O O Si O O O O Si O O Si O O O O Si O Si O O O Si Si O O Si O O O O O O O O O O O O O O O Hf O O O Hf O O O Hf O O Hf O Hf O O O O Hf O O O Hf O O Hf O O Hf Hf Hf O O O Hf O Hf O O O O O Hf Hf Hf Hf O O O Hf Hf O O Hf O O O Hf Hf Hf O Hf O O O O C C C O La O C O O C O La C O O O O O O O O O", "tags": "00111100000110111001000110100110001110100111110011010100111110001101111012212111111212121221211121122221122121122121221212122111122212221121222111111111111111111111111", "positions_angstrom": [[3.377, 3.662, 5.809], [4.443, 4.417, 6.792], [7.173, 6.58, 8.964], [3.309, 1.563, 13.456], [7.652, 7.046, 12.091], [1.528, 6.853, 12.064], [4.053, 10.207, 8.257], [3.452, 9.07, 7.254], [10.32, 10.194, 5.622], [0.429, 7.787, 6.905], [9.6, 4.135, 7.12], [3.527, 9.438, 12.0], [4.791, 0.29, 9.55], [0.727, 4.237, 5.165], [4.642, 4.197, 12.453], [4.097, 1.721, 9.755], [0.911, 8.123, 11.246], [1.226, 7.245, 8.254], [0.24, 4.218, 8.239], [2.573, 6.87, 14.525], [5.361, 7.169, 6.737], [0.87, 9.965, 8.077], [9.397, 2.346, 5.131], [8.359, 8.206, 11.181], [0.763, 1.209, 9.977], [4.699, 8.564, 6.35], [8.207, 1.953, 10.744], [9.644, 3.925, 5.533], [10.428, 0.563, 8.752], [1.945, 9.354, 11.55], [9.037, 10.457, 9.287], [4.219, 6.012, 6.67], [7.773, 5.666, 7.764], [6.551, 6.678, 5.745], [1.298, 2.289, 11.08], [4.606, 3.979, 10.862], [9.897, 3.773, 9.542], [0.819, 9.331, 6.577], [0.064, 0.809, 15.945], [2.749, 7.837, 8.092], [1.814, 3.294, 6.011], [8.222, 7.64, 9.635], [2.177, 1.755, 12.306], [3.85, 0.058, 13.12], [6.088, 4.892, 12.706], [2.894, 6.735, 12.922], [6.019, 4.172, 6.4], [0.948, 5.666, 8.35], [7.81, 0.439, 10.228], [6.397, 0.504, 9.431], [9.992, 1.498, 7.499], [9.888, 8.395, 11.71], [1.41, 1.772, 5.601], [3.729, 3.284, 9.72], [2.364, 9.515, 6.126], [7.235, 5.285, 6.255], [3.9, 7.936, 12.517], [2.17, 3.38, 10.225], [0.757, 7.797, 9.689], [9.184, 3.264, 10.92], [7.192, 5.526, 11.703], [4.112, 3.984, 8.317], [5.928, 7.349, 8.265], [10.37, 1.303, 5.917], [6.653, 5.635, 10.168], [10.474, 2.872, 11.816], [1.483, 3.366, 7.609], [7.69, 9.697, 11.289], [4.482, 9.77, 10.751], [8.433, 4.472, 11.67], [3.492, 5.262, 12.84], [8.346, 4.826, 5.138], [9.451, 8.418, 19.148], [3.312, 5.506, 23.034], [10.311, 0.255, 23.031], [5.125, 6.56, 21.196], [6.811, 8.034, 22.844], [8.095, 5.789, 14.598], [1.569, 1.797, 21.184], [7.722, 7.56, 17.742], [0.645, 6.603, 18.797], [0.579, 4.044, 20.125], [9.3, 2.665, 18.183], [10.312, 4.032, 24.42], [1.537, 8.785, 15.191], [8.56, 2.738, 24.791], [7.047, 0.974, 13.618], [1.561, 1.369, 23.314], [1.522, 8.803, 20.534], [5.061, 7.991, 24.799], [3.312, 4.031, 24.416], [6.031, 7.437, 16.798], [5.063, 1.368, 23.314], [0.569, 3.581, 17.137], [1.729, 6.268, 21.237], [4.156, 5.078, 16.242], [3.31, 2.78, 22.83], [4.69, 2.455, 19.439], [5.006, 1.393, 21.094], [1.565, 5.179, 24.85], [3.311, 0.253, 23.028], [8.562, 6.624, 23.331], [1.561, 2.738, 24.784], [6.484, 1.846, 18.744], [1.724, 10.707, 19.808], [8.562, 10.435, 24.848], [10.312, 5.508, 23.038], [4.828, 8.461, 17.94], [10.311, 9.288, 24.426], [0.32, 8.192, 17.599], [8.543, 1.228, 21.255], [5.062, 2.737, 24.786], [10.304, 2.784, 22.832], [7.389, 3.697, 18.374], [5.062, 5.178, 24.849], [2.066, 3.991, 21.325], [10.303, 8.035, 22.845], [8.559, 7.992, 24.806], [-0.018, 0.793, 19.395], [6.81, 2.782, 22.831], [3.591, 7.024, 18.737], [8.561, 1.371, 23.316], [6.926, 5.449, 20.723], [5.064, 6.62, 23.327], [6.813, 4.03, 24.419], [8.626, 6.57, 21.214], [4.288, 9.269, 19.894], [9.253, 7.929, 16.513], [10.427, 7.332, 20.538], [3.312, 9.287, 24.423], [6.814, 5.507, 23.036], [1.563, 10.434, 24.844], [9.851, 2.442, 20.355], [5.06, 10.433, 24.845], [1.559, 7.992, 24.798], [8.563, 5.18, 24.852], [2.716, 0.551, 16.735], [3.419, 7.684, 20.633], [6.812, 9.286, 24.425], [1.546, 9.811, 17.842], [1.562, 6.621, 23.328], [6.812, 0.253, 23.031], [3.309, 8.031, 22.842], [8.249, 3.844, 20.273], [3.302, 3.962, 19.945], [9.456, 0.602, 16.227], [9.864, 3.642, 17.45], [1.925, 7.618, 15.371], [6.664, 8.943, 18.726], [2.329, 5.044, 17.942], [4.166, 9.857, 16.706], [7.491, 1.903, 14.225], [1.709, 6.995, 16.509], [6.114, 4.104, 16.765], [9.238, 5.549, 14.559], [8.353, 0.388, 16.486], [6.778, 10.494, 20.448], [4.832, 4.168, 16.77], [9.037, 4.566, 17.146], [7.941, 2.82, 14.85], [2.815, 1.536, 14.987], [7.419, 5.925, 18.832], [-0.105, 5.327, 14.507], [3.053, 1.284, 18.607], [4.402, 2.786, 13.24], [5.787, 4.158, 19.653], [4.165, 3.232, 17.434]]}, "run_times": ["melt and quench of 2 cells with the learned potential PET-MAD, 64 runs (167 atoms): 2,798 to 6,594 s each on 4 vCPUs (AMD EPYC, Intel Xeon).", "r²SCAN relaxation, 121 runs (167 atoms): 194 to 1,022 s each on 16 vCPUs (AMD EPYC, Intel Xeon).", "HSE06 single point, 4 runs (167 atoms): 457 to 934 s each on 16 vCPUs (AMD EPYC, Intel Xeon)."]}